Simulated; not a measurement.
{"formula": "BaAuGa2Ge", "space_group": "P4mm", "property": "orbital make-up of the electronic states", "method": {"name": "r²SCAN, with Löwdin's projections of the states", "program": "our DFT code", "known_error": "In our tests on 61 crystals, our DFT code and VASP agreed within 0.05 eV on a centre and 1 point on a share nine times in ten, but another choice of orbitals often changes a share by 10 to 60% of itself, and typically moves a centre by 0.1 eV, or by 0.3 for an early metal's d and 0.7 for a metal's p."}, "notes": ["Our DFT code projects the states on free atoms' orbitals, made orthogonal by Löwdin's method, and our own script averages over energy, so counts and shares are approximate.", "A shell's centre is the mean energy of the middle 80% of its filled states, over all its element's atoms, and its marks are the means around their 10% and 90% points. Its count includes its share of the bonds, so a formally empty shell has one too.", "Energies are from the Fermi level, and states are counted down to −12 eV, or −17 for Ba 5p, Ga 4s, Ga 4p, Ge 4s and Ge 4p. A shell may have gaps between its marks, so its centre is a mean and needn't be a level. Weight in a distant band can pull a mark far out, and the centre too.", "Densities of states are of both spins, and are converged to about 5%, except beside narrow peaks and in dips. Those at the Fermi level are averaged over about 0.1 eV, so beside a steep edge they take in its tail.", "The rest of the states lies in shells that aren't named, such as most elements' outer s, or in no orbital, as between the atoms. Most metals' empty p shells aren't projected on, so their neighbours' counts and shares take in part of that weight.", "The empty d shell of Ba is projected on for the shares, and not for the counts.", "The d shell of Ba is wide enough to take in part of the neighbours' states, so its weight at the Fermi level can be too high.", "These states are calculated without spin–orbit coupling, which would split Au 5d and Ba 5p."], "structure": {"cell": {"a": 4.596, "c": 10.744}, "sites": [["Ba", "1a", 0, 0, 0], ["Ba", "1b", 0.5, 0.5, 0.4951], ["Au", "1a", 0, 0, 0.3633], ["Au", "1b", 0.5, 0.5, 0.8693], ["Ga", "1a", 0, 0, 0.61], ["Ga", "1b", 0.5, 0.5, 0.1138], ["Ga", "2c", 0.5, 0, 0.7461], ["Ge", "2c", 0.5, 0, 0.2443]], "relaxed_in": "r²SCAN", "starting_structure": "a calculated one, made by putting other elements into a structure from the Materials Project or the Crystallography Open Database and relaxing it with the learned potential PET-OMat"}, "values": {"filled_shells": {"Ba 5p": {"electrons_per_atom": 5.9, "centre_eV": -13.41, "lower_mark_eV": -13.6, "upper_mark_eV": -12.2}, "Au 5d": {"electrons_per_atom": 9.6, "centre_eV": -5.01, "lower_mark_eV": -6.1, "upper_mark_eV": -3.7}, "Ga 4s": {"electrons_per_atom": 1.3, "centre_eV": -5.98, "lower_mark_eV": -9.2, "upper_mark_eV": -1.9}, "Ga 4p": {"electrons_per_atom": 2.3, "centre_eV": -3.0, "lower_mark_eV": -8.7, "upper_mark_eV": -0.4}, "Ge 4s": {"electrons_per_atom": 1.6, "centre_eV": -8.07, "lower_mark_eV": -10.8, "upper_mark_eV": -2.4}, "Ge 4p": {"electrons_per_atom": 2.9, "centre_eV": -3.05, "lower_mark_eV": -7.8, "upper_mark_eV": -0.6}}, "states_at_the_fermi_level_per_eV_per_atom": 0.36, "mean_states_per_eV_per_atom_in_ranges_from_the_fermi_level": {"−1.5 to 0 eV": 0.47, "−0.3 to 0 eV": 0.46, "0 to 0.3 eV": 0.29, "0 to 1.5 eV": 0.29}, "shares_at_the_fermi_level_percent": {"Ga 4p": 39, "Ge 4p": 21, "Ba 5d": 19, "Au 5d": 5, "Ga 4s": 5, "Ge 4s": 3, "the rest": 7}, "states_at_the_fermi_level_per_eV_per_atom_of_its_element": {"Ba 5d": 0.35, "Au 5d": 0.098, "Ga 4s": 0.048, "Ga 4p": 0.35, "Ge 4s": 0.054, "Ge 4p": 0.37}}, "ground_state": {"method": "r²SCAN", "program": "our DFT code", "energy_above_hull_meV_per_atom": 36, "magnetic_order": "none"}, "notes_on_the_results": {"notes": ["Within 1.5 eV of the Fermi level the density of states, per eV and atom and averaged over about 0.1 eV, is highest (0.58) at −0.85 eV. It stays above half of that from −2.58 to +0.08 eV, which reaches beyond those 1.5 eV. Within 1.5 eV of the Fermi level it is lowest (0.23) at +1.00 eV.", "The remaining notes are on the crystal's structure and ground state.", "The crystal lies 36 meV per atom above another structure of this formula, one built by analogy with a form of BaAuIn₂Ge, in space group I4mm."]}, "run_times": {"this_property": ["Our DFT code, r²SCAN single point with density of states, 2 runs (10 atoms, 256 k-points, 1,176-point k-mesh for the density of states): 42 to 50 s each on 16 vCPUs (AMD EPYC).", "Of these, the runs added for the analysis of the shells (methods run: r²SCAN) used 13 vCPU-minutes.", "Of these, the runs added for the analysis of the Fermi level (methods run: r²SCAN) used 11 vCPU-minutes.", "A calculation may also rest on runs that weren't added for it."]}}